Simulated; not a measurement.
{"what": "The passage of one Al atom through monolayer 1H-MoS₂ with no defect.", "series": ["Metals through monolayer 1H-MoS₂ with no defect (the metal changes)", "Al through monolayer 1H-MoS₂ with no defect, under biaxial tension (the strain changes)", "Al through openings in monolayer 1H-MoS₂ (the opening changes)", "Al through sheets with no defect (the sheet changes)"], "method": "Plane-wave PAW DFT in our DFT code, with a smooth cutoff about 450 eV, Gaussian smearing of 0.01 eV, a dipole correction and a search for lower electronic states at each minimum and top. Structures, and every value that names no other method, are from r²SCAN+rVV10 on Γ alone, at its own lattice constant. The values of HSE06+rVV10, rev-vdW-DF2, RPBE are single points at those structures, and not their own minima or saddles. HSE06's rVV10 has our DFT code's own fitted damping. RPBE has no dispersion. Each value under energies includes the change that r²SCAN+rVV10 gave on a Γ-centred 3×3 k-mesh. The periodic cell is neutral, with one guest, and the sheet free-standing, with no substrate, metal film or field. Energies are static, with no zero-point or thermal terms, and with collinear spin and no spin–orbit coupling.", "search": "The learned potential PET-MAD-S 1.6 proposed the structures: it dropped the atom on up to ten spots of each face (or of one, where they're alike) and put it at 16 random places in the sheet, all within 2.4 Å of the cell's middle, and relaxed 9 ways through, of which 3 had their minima relaxed in DFT. The minima and tops given here were then relaxed in r²SCAN+rVV10, with every atom free and the cell fixed, the tops by a climbing elastic band. The atom was also dropped on any of the usual sites that those lacked in r²SCAN+rVV10 itself. The path is the lowest over all those hops, which may be joined through copies by symmetry. Hops that looked far lower than the highest weren't climbed. No path was tried on which the atom stays behind in place of one of the sheet's, so a lower route may exist.", "lab_check": "The barriers are unchecked, as we found no measured one for a metal's passage through a known opening. Against related measurements, mostly on supported sheets or bulk crystals, r²SCAN+rVV10 missed two of our marks. Taking a top under the free atom's energy plus 0.3 eV as passable, it gave 4 of 5 reported outcomes (3 of them inferred with DFT's help), but not the only one that was blocked, Au at bilayer silica. For K on graphene it gave a binding 46% (0.46 eV) stronger, and a height just over 7% lower, than those on graphite, against marks of 25% and 7%. It met our marks on 6 bond lengths in graphene's holes (1.2% off on average; 4 are EXAFS fits of N-doped carbon powders) and on adatoms' sites and magnetism (5 of 6 right, but not Co's site).", "known_errors": "The search can miss a lower path or minimum. A second one, with other random starts and twice the effort, moved 5 of 58 random cases' barriers by over 0.1 eV: one down by 0.4 eV (53%), and four up by 8 to 14%. Another learned potential led DFT to a barrier over 0.1 eV lower in 2 of 27 (by 4 to 5%), and to such a deeper minimum in 1 of 28 (by 7% of its binding). Cells about twice as large moved 10 barriers by 0.05 eV on average (1.5% of their mean, but 45% of the smallest), and their binding energies by up to 7%, though the cases that depend most on the k-mesh weren't among them. In 4 cases VASP, on the same structures, differed by up to 0.02 eV in the barrier (at most 8%) and up to 0.13 eV in the binding energy (29% of that one).", "definitions": "A minimum counts if the guest has pulled none of the sheet's atoms from its place, or else only where no other was found. A landing is the lowest such one that an atom dropped from that side relaxed into, which can lie within the sheet, or at which the proposed paths stopped at over 2.1 Å from the middle on that side, if the way from there has the same top. A barrier is the path's top over that landing, so it leaves out the energy to get away again afterwards. The binding energy is the free atom's and the empty sheet's, less that of the deepest minimum that counts, which needn't lie on the path. A height is over the sheet's middle plane, as that lies about the atom. The solid metal is fcc Al.", "empty_sheet": {"cell": "Mo27S54", "unstrained_lattice_constant_A": 3.172, "faces_are_alike": true, "widest_straight_channel_radius_to_the_nuclei_A": 1.83, "cell_moment_muB": {"r²SCAN+rVV10": 0.0, "HSE06+rVV10": 0.0, "rev-vdW-DF2": 0.0, "RPBE": 0.0}, "highest_filled_and_lowest_empty_level_from_the_upper_vacuum_eV": {"r²SCAN+rVV10": [-6.17, -4.39], "HSE06+rVV10": [-6.45, -4.27]}}, "free_atom_moment_muB": {"r²SCAN+rVV10": 1.0, "HSE06+rVV10": 1.0, "rev-vdW-DF2": 1.0, "RPBE": 1.0}, "energies": {"barrier_from_above_eV": {"r²SCAN+rVV10": 3.46, "HSE06+rVV10": 3.06, "rev-vdW-DF2": 3.8, "RPBE": 3.8}, "binding_energy_eV": {"r²SCAN+rVV10": 1.57, "HSE06+rVV10": 1.68, "rev-vdW-DF2": 1.5, "RPBE": 0.99}, "top_over_the_free_atom_eV": {"r²SCAN+rVV10": 1.89, "HSE06+rVV10": 1.38, "rev-vdW-DF2": 2.31, "RPBE": 2.81}, "deepest_minimum_over_the_solid_metal_eV": {"r²SCAN+rVV10": 2.16}, "top_over_the_solid_metal_eV": {"r²SCAN+rVV10": 5.62}}, "agreement": {"barrier_from_above": "The 4 functionals span 0.74 eV (21% of r²SCAN+rVV10's value), and agree on the sign.", "binding_energy": "The 4 functionals span 0.69 eV (44% of r²SCAN+rVV10's value), and agree on the sign.", "top_over_the_free_atom": "The 4 functionals span 1.43 eV (76% of r²SCAN+rVV10's value), and agree on the sign."}, "rates": {"about": "log₁₀ of the passages a second of an atom at the upper landing, by Arrhenius's law with an assumed, and not calculated, attempt frequency of 10¹³ per second. It leaves out getting away on the far side, and the atom's leaving by easier ways.", "at_100_C": {"r²SCAN+rVV10": -33.7, "HSE06+rVV10": -28.3, "rev-vdW-DF2": -38.3, "RPBE": -38.3, "spread_in_decades": 10.0}, "at_400_C": {"r²SCAN+rVV10": -12.9, "HSE06+rVV10": -9.9, "rev-vdW-DF2": -15.5, "RPBE": -15.5, "spread_in_decades": 5.5}}, "landing_from_above": {"height_A": 3.29, "nearest_neighbours_A": {"S": [2.56, 2.56, 2.56], "Mo": [3.29]}, "guest_hirshfeld_moment_muB": 0.0, "guest_bader_charge_e": 1.02, "largest_move_of_a_sheet_atom_A": 0.05, "cell_moment_muB": {"r²SCAN+rVV10": 1.0, "HSE06+rVV10": 1.0, "rev-vdW-DF2": 1.0, "RPBE": 1.0}, "about_the_moments": "On the finer k-mesh r²SCAN+rVV10 gives the cell 0.56 μB, so these moments, and the splitting of any levels, come partly from the coarser one.", "highest_filled_and_lowest_empty_level_from_the_upper_vacuum_eV": {"r²SCAN+rVV10": [-4.29, -4.21], "HSE06+rVV10": [-4.38, -4.08]}}, "top_of_the_path": {"height_A": 0.25, "nearest_neighbours_A": {"Mo": [2.27, 2.27, 2.33], "S": [2.28, 2.33, 2.33, 2.45]}, "guest_hirshfeld_moment_muB": 0.06, "guest_bader_charge_e": 2.32, "largest_move_of_a_sheet_atom_A": 0.46, "cell_moment_muB": {"r²SCAN+rVV10": 1.0, "HSE06+rVV10": 1.0, "rev-vdW-DF2": 1.0, "RPBE": 1.0}, "highest_filled_and_lowest_empty_level_from_the_upper_vacuum_eV": {"r²SCAN+rVV10": [-5.77, -5.46], "HSE06+rVV10": [-6.17, -5.29]}, "energy_of_bending_the_sheet_alone_eV": 4.68}, "path": {"about": "From above to below, in r²SCAN+rVV10, without the finer mesh. Energies count from the landing from above, and the images' include the smearing's entropy.", "steps": [{"minimum_eV": 0.0, "height_A": 3.29, "nearest_neighbours_A": {"S": [2.56, 2.56, 2.56], "Mo": [3.29]}}, {"hop": "climbed", "top_eV": 3.54, "images_height_A": [3.29, 3.46, 3.39, 2.91, 2.09, 1.63, 0.93, 0.25, 0.0], "images_eV": [0.0, 0.22, 0.24, 0.55, 1.69, 2.78, 3.43, 3.54, 3.54], "images_cell_moment_muB": [1.0, 1.0, 1.0, 1.0, 1.0, 3.0, 1.0, 1.0, 1.0]}, {"minimum_eV": 3.54, "height_A": 0.0, "nearest_neighbours_A": {"Mo": [2.26, 2.26, 2.33], "S": [2.36, 2.36, 2.41, 2.41, 2.41, 2.42]}}, {"hop": "a copy of another by symmetry", "top_eV": 3.54, "images_height_A": [-0.0, -0.25, -0.93, -1.63, -2.09, -2.91, -3.39, -3.46, -3.29], "images_eV": [3.54, 3.54, 3.43, 2.78, 1.69, 0.55, 0.24, 0.22, 0.0], "images_cell_moment_muB": [1.0, 1.0, 1.0, 3.0, 1.0, 1.0, 1.0, 1.0, 1.0]}, {"minimum_eV": 0.0, "height_A": -3.29, "nearest_neighbours_A": {"S": [2.56, 2.56, 2.56], "Mo": [3.29]}}], "higher_paths_tops_eV": [3.68, 4.11]}, "structures": {"about": "Cartesian positions in Å, from r²SCAN+rVV10, of the guest and of 24 of the sheet's atoms about its way.", "cell": [[14.276, 8.242, 0.0], [-14.276, 8.242, 0.0], [0.0, 0.0, 17.0]], "empty": ["Mo 4.76 -0.92 0.00", "Mo 3.17 1.83 0.00", "S 4.76 0.92 1.56", "S 4.76 0.92 -1.56", "Mo 0.00 1.83 0.00", "S 1.59 0.92 1.56", "S 1.59 0.92 -1.56", "S 0.00 3.66 1.56", "S 0.00 3.66 -1.56", "Mo 1.59 4.58 0.00", "S 3.17 3.66 1.56", "S 3.17 3.66 -1.56", "Mo 0.00 -3.66 0.00", "Mo -1.59 -0.92 0.00", "S 0.00 -1.83 1.56", "S 0.00 -1.83 -1.56", "Mo 1.59 -0.92 0.00", "S 3.17 -1.83 1.56", "S 3.17 -1.83 -1.56", "S -3.17 -1.83 1.56", "S -3.17 -1.83 -1.56", "Mo -3.17 1.83 0.00", "S -1.59 0.92 1.56", "S -1.59 0.92 -1.56"], "landing_from_above": ["Al 0.00 1.83 3.33", "Mo 4.75 -0.91 0.00", "Mo 3.19 1.85 0.01", "S 4.78 0.92 1.55", "S 4.75 0.93 -1.55", "Mo 0.00 1.83 0.04", "S 1.62 0.89 1.58", "S 1.58 0.92 -1.52", "S 0.00 3.70 1.58", "S 0.00 3.66 -1.52", "Mo 1.61 4.58 0.01", "S 3.20 3.68 1.57", "S 3.18 3.67 -1.55", "Mo 0.00 -3.68 0.00", "Mo -1.58 -0.94 0.01", "S 0.00 -1.86 1.57", "S 0.00 -1.84 -1.55", "Mo 1.58 -0.94 0.01", "S 3.18 -1.85 1.55", "S 3.16 -1.83 -1.55", "S -3.18 -1.85 1.55", "S -3.16 -1.83 -1.55", "Mo -3.19 1.85 0.01", "S -1.62 0.90 1.58", "S -1.58 0.92 -1.52"], "top_of_the_path": ["Al 0.05 0.03 0.32", "Mo 4.84 -0.98 0.00", "Mo 3.19 1.84 0.04", "S 4.79 0.89 1.56", "S 4.74 0.89 -1.54", "Mo -0.02 2.28 0.06", "S 1.66 0.96 1.64", "S 1.56 0.90 -1.40", "S -0.01 3.94 1.68", "S 0.00 3.86 -1.64", "Mo 1.57 4.68 0.00", "S 3.16 3.70 1.56", "S 3.14 3.66 -1.54", "Mo 0.00 -3.69 0.02", "Mo -1.96 -1.13 0.04", "S -0.03 -1.91 1.61", "S -0.01 -1.82 -1.43", "Mo 1.97 -1.16 0.06", "S 3.41 -1.97 1.68", "S 3.34 -1.93 -1.64", "S -3.39 -1.96 1.65", "S -3.34 -1.93 -1.64", "Mo -3.20 1.84 0.02", "S -1.67 0.93 1.61", "S -1.58 0.90 -1.43"]}, "run_times": ["relaxation with r²SCAN+rVV10 in our DFT code (3 atoms): 6 s on 8 vCPUs (AMD EPYC).", "starting structures, relaxed by the learned potential PET-MAD-S 1.6 (81 atoms): 48 s on 4 vCPUs (AMD EPYC).", "r²SCAN+rVV10 relaxations in our DFT code, with searches for lower electronic states, 15 runs (81 to 82 atoms): 88 to 307 s each on 16 vCPUs (AMD EPYC).", "a search for resting places and paths, by the learned potential PET-MAD-S 1.6 (82 atoms): 1,155 s on 8 vCPUs (Intel Xeon).", "r²SCAN+rVV10 climbing elastic band in our DFT code, with a search for lower electronic states at its top, 6 runs (82 atoms): 591 to 1,450 s each on 16 vCPUs (AMD EPYC).", "single points in our DFT code, with searches for lower electronic states, by r²SCAN+rVV10, rev-vdW-DF2, RPBE, 4 runs (1 to 82 atoms): 148 to 577 s each on 16 vCPUs (AMD EPYC).", "HSE06+rVV10 single point in our DFT code, started from r²SCAN+rVV10's, with searches for lower electronic states, 4 runs (1 to 82 atoms): 21 to 57 s each on one H200.", "single points in our DFT code, with searches for lower electronic states, by r²SCAN+rVV10 (81 atoms): 184 s on 16 vCPUs (AMD EPYC).", "r²SCAN+rVV10 relaxation of the solid metal in our DFT code (1 atoms): 6 s on 8 vCPUs (AMD EPYC)."]}